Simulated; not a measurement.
{"formula": "Cd2TeS", "space_group": "P3m1", "property": "dielectric response", "method": {"name": "r²SCAN perturbation theory for the field, and r²SCAN+rVV10 finite displacements for the vibrations, at 0 K", "program": "dft", "known_error": "In our tests against measurements, in r²SCAN, electronic permittivities of main-group and closed-shell compounds were typically 4% too high (65 crystals), and static ones under 20 were 4% off (85, mostly measured at room temperature)."}, "notes": ["In our tests on crystals that have gaps under 1.5 eV and no Pb or Bi, the electronic permittivity was up to 40% off.", "The indices and the reflectance, at normal incidence, hold well below the gap and above the vibrations, and the polarisability is by Clausius and Mossotti's relation.", "Tensors have x along a and y in the plane of a and b, and a Born tensor is that of the atom at its site's listed position, with a row for each direction of the field. An element's sites are numbered in the structure's order.", "The listed frequencies are harmonic, at Γ and transverse, with each degenerate set given once. Stability away from Γ wasn't calculated.", "The static permittivity is for a cell that keeps its shape, so it leaves out any part from a piezoelectric strain.", "The remaining notes are on the crystal's structure and ground state.", "The ground state's two gaps alone don't show whether spin–orbit coupling has inverted the bands.", "With spin–orbit coupling a gap in r²SCAN+rVV10 is usually too narrow, unless the bands are inverted, so it needn't be nearer the real one than the gap without."], "caution": "Some of these results are doubtful; see the notes after them.", "values": {"static_permittivity": 10.2, "electronic_permittivity": 6.68, "ionic_permittivity": 3.5, "refractive_index": 2.58, "principal_refractive_indices": [2.585, 2.585, 2.585], "birefringence": 0.0, "reflectance_below_the_gap": 0.195, "electronic_polarisability_Å3_per_formula_unit": 18.5, "static_permittivity_tensor": [[10.1, 0, 0], [0, 10.1, 0], [0, 0, 10.4]], "electronic_permittivity_tensor": [[6.68, 0, 0], [0, 6.68, 0], [0, 0, 6.68]], "born_charges_e": [{"site": "Cd1", "mean": 2.28, "tensor": [[2.21, 0, 0], [0, 2.21, 0], [0, 0, 2.44]]}, {"site": "Cd2", "mean": 2.1, "tensor": [[2.07, 0, 0], [0, 2.07, 0], [0, 0, 2.18]]}, {"site": "Te", "mean": -1.95, "tensor": [[-1.89, 0, 0], [0, -1.89, 0], [0, 0, -2.06]]}, {"site": "S", "mean": -2.44, "tensor": [[-2.38, 0, 0], [0, -2.38, 0], [0, 0, -2.56]]}], "infrared_active_frequencies_cm-1": [30, 122, 148, 152, 208, 261], "permittivity_that_each_adds": [0.0, 0.2, 0.62, 0.89, 1.35, 0.44], "other_optical_frequencies_cm-1": [], "highest_polar_longitudinal_frequency_cm-1": 288}, "structure": {"cell": {"a": 4.366, "c": 7.169}, "sites": [["Cd", "1a", 0, 0, 0], ["Cd", "1b", "1/3", "2/3", 0.447], ["Te", "1a", 0, 0, 0.6059], ["S", "1b", "1/3", "2/3", 0.0943]], "relaxed_in": "r²SCAN+rVV10", "starting_structure": "a calculated one from the Materials Project"}, "ground_state": {"method": "r²SCAN+rVV10", "program": "dft", "energy_above_hull_meV_per_atom": 52, "magnetic_order": "none"}, "notes_on_the_results": {"notes": ["The least direct gap is only 0.45 eV in r²SCAN+rVV10, whose gaps are usually too narrow, so the electronic permittivity and the figures that grow with it may be too large. In our tests r²SCAN's ε∞ was 7% above measurement in GaAs, but 29% in Cu₂O, whose band edge has d states.", "Of the 3.50 that the ions add to the mean permittivity, 1.35 comes from the vibration at 208 cm⁻¹ (kinetic energy 81% S and 19% Cd), 0.89 from that at 152 cm⁻¹ (51% Cd and 49% Te) and 0.62 from that at 148 cm⁻¹ (65% Te and 35% Cd). The lowest vibration that adds 0.1 or more is at 122 cm⁻¹ (95% Cd), and adds 0.20. The polar vibrations' mean frequency, weighted by what each adds and taken over inverse squares, is 172 cm⁻¹.", "The lowest optical vibration's kinetic energy is 72% Cd, 18% Te and 10% S, and the highest one's 86% S and 12% Cd.", "Spin–orbit coupling more than halves the gap in r²SCAN+rVV10, so these values, which leave it out, may be far off.", "The remaining notes are on the crystal's structure and ground state.", "Another structure of this formula, one from Alexandria in space group I-42d, lies 33 meV per atom below the crystal.", "In r²SCAN+rVV10, a gap as narrow as this crystal's is often half the real one, or less."]}, "run_times": {"this_property": ["r²SCAN+rVV10 finite-difference Γ-point phonons with their ground state (4 atoms, 450 k-points): 23 s on 16 vCPUs (AMD EPYC).", "r²SCAN DFPT permittivity and Born charges with their ground state (4 atoms, 450 k-points, further k-points of its own for the field's response): 45 s on 4 vCPUs (AMD EPYC 9R45).", "Together these used 9.1 vCPU-minutes."]}}